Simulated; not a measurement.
{"formula": "TiZn2Al", "space_group": "P4/mmm", "property": "Bader charges", "method": {"name": "r²SCAN, with Bader's analysis of the density", "program": "our DFT code", "known_error": "In our tests on over 100 crystals, our DFT code's and VASP's mean charges of an element differed by 0.01 e in the median, and by about 0.3 e at most, in perchlorates, where our DFT code's match a calculation with all the electrons."}, "notes": ["A Bader charge is not an oxidation state: in a salt it's usually smaller, and in an alloy it also counts how the atoms share the space.", "Our own script averages the atoms' charges, and gives any maximum of the density on a bond between two like atoms of a non-metal or metalloid to those atoms.", "Electrons between the atoms, as in an electride, count as an atom's unless the density has a maximum there."], "values": {"mean_charges_e": {"Ti": 1.11, "Zn": -0.66, "Al": 0.21}, "mean_basin_volumes_Å3": {"Ti": 11.4, "Zn": 16.7, "Al": 14.3}}, "structure": {"cell": {"a": 3.869, "c": 3.941}, "sites": [["Ti", "1a", 0, 0, 0], ["Zn", "2e", 0, 0.5, 0.5], ["Al", "1c", 0.5, 0.5, 0]], "relaxed_in": "r²SCAN", "starting_structure": "a calculated one from the Alexandria database"}, "ground_state": {"method": "r²SCAN", "program": "our DFT code", "energy_above_hull_meV_per_atom": 0, "magnetic_order": "none"}, "run_times": {"this_property": ["Our DFT code, r²SCAN single point with Bader charges (4 atoms, 3,456 k-points): 19 s on 4 vCPUs (AMD EPYC)."]}}